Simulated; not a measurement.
{"formula": "Cs2NaBiCl6", "space_group": "Fm-3m", "property": "relaxed structure and ground state", "method": {"name": "PBE+D3", "program": "dft", "in_general": "The crystal is relaxed with density functional theory in a plane-wave PAW code, using PBE+D3, with spin. That is PBE, a GGA functional, with the D3(BJ) correction for dispersion forces. DFT starts from a learned potential's guess (PET-MAD or PET-OMat) where that lies near the starting structure, and from the starting structure too where the guess goes far. A few collinear magnetic orders are tried wherever a moment survives, and the relaxation keeps the starting symmetry unless such an order lowers it. All this is at 0 K, for perfectly ordered crystals, without zero-point energy, spin–orbit coupling or a Hubbard U.", "caveats": ["Spin–orbit coupling, which is left out, may narrow this gap. In our tests on 266 insulators with bismuth, pooled over methods from PBE and r²SCAN to hybrids and G₀W₀, it took 0.45 eV off the gap in the median, and up to 1.7."]}, "structure": {"cell": {"a": 10.872}, "sites": [["Cs", "8c", 0.25, 0.25, 0.25], ["Na", "4a", 0, 0, 0], ["Bi", "4b", 0.5, 0.5, 0.5], ["Cl", "24e", 0.2511, 0, 0]], "relaxed_in": "PBE+D3", "starting_structure": "a measured one from the Crystallography Open Database", "before_relaxation": {"space_group": "Fm-3m", "cell": {"a": 10.843}, "sites": [["Cs", "8c", 0.25, 0.25, 0.25], ["Na", "4a", 0, 0, 0], ["Bi", "4b", 0.5, 0.5, 0.5], ["Cl", "24e", 0.2523, 0, 0]]}}, "values": {"volume_Å3_per_atom": 32.12, "density_g_per_cm3": 3.67, "formation_energy_eV_per_atom": -1.774, "band_gap_eV": 3.73, "least_direct_gap_eV": 3.9, "magnetic_order": "none"}, "measured": ["Measured at 298 K: a = 10.843 Å (Majher et al., Chemistry of Materials, 2019; COD 4002957). The relaxed volume is 0.8% larger. In the measured cell, the relaxed fractional coordinates put every atom within 0.02 Å of its measured place."], "notes_on_the_results": {"notes": ["Relaxed Cs₂NaBiCl₆: space group Fm-3m, 10 atoms in the primitive cell, 32.12 Å³ per atom, 3.67 g/cm³", "Neighbours: Cs has 12 Cl at 3.84 Å [CsCl₁₂ cuboctahedron]. Na has 6 Cl at 2.73 Å [NaCl₆ octahedron]. Bi has 6 Cl at 2.71 Å [BiCl₆ octahedron]. Cl has 1 Bi at 2.71 Å, 1 Na at 2.73 Å and 4 Cs at 3.84 Å.", "Formation energy: −1.774 eV per atom, from bcc Cs (space group Im-3m), bcc Na (space group Im-3m), rhombohedral Bi (space group R-3m) and Cl₂ molecules.", "Magnetism: no moments survive from a start with parallel spins.", "Band gap (PBE+D3): 3.73 eV, indirect, from W to L. The least direct gap is 3.90 eV, at L. Spin–orbit coupling, which is left out, may narrow this gap. In our tests on 266 insulators with bismuth, pooled over methods from PBE and r²SCAN to hybrids and G₀W₀, it took 0.45 eV off the gap in the median, and up to 1.7."]}, "run_times": {"this_calculation": ["PBE+D3 single point, 2 runs (10 atoms): 4 s (3×3×3 k-mesh, spin-polarised) and 4 s (5×5×5 k-mesh) on 4 vCPUs (AMD EPYC).", "PBE+D3 relaxation (10 atoms, 3×3×3 k-mesh, 3 steps): 9 s on 4 vCPUs (AMD EPYC).", "PBE+D3 single point with band energies, 2 runs (10 atoms, 3×3×3 k-mesh): 4 s (bands at 13 k-points) and 5 s (bands at 22 k-points) on 4 vCPUs (AMD EPYC).", "s-dftd3, D3 dispersion energies at several volumes (10 atoms): 1 s on 4 vCPUs (Intel Xeon).", "Together these used 1.8 vCPU-minutes."]}}